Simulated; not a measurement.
{"formula": "RaCe2MnS5", "space_group": "I4/mcm", "property": "Bader charges", "method": {"name": "r²SCAN, with Bader's analysis of the density", "program": "our DFT code", "known_error": "In our tests on over 100 crystals, our DFT code's and VASP's mean charges of an element differed by 0.01 e in the median, and by about 0.3 e at most, in perchlorates, where our DFT code's match a calculation with all the electrons."}, "notes": ["A Bader charge is not an oxidation state: in a salt it's usually smaller, and in an alloy it also counts how the atoms share the space.", "Our own script averages the atoms' charges, and gives any maximum of the density on a bond between two like atoms of a non-metal or metalloid to those atoms.", "The values leave out spin–orbit coupling.", "The remaining notes are on the crystal's structure and ground state.", "Nearly all the compounds of Ra from which the hull is built are copies of like elements' compounds, so a missing competing phase is likelier than usual.", "r²SCAN leaves the 4f electron of trivalent Ce at the Fermi level, which can make an insulator a metal. A partly filled 4f shell has several states in r²SCAN, and a calculation can end in one that is up to 0.1 eV per atom above the lowest.", "Beside the open 4f shell of trivalent Ce, Eu or Yb, the gap in r²SCAN usually opens at the 4f levels, and was 4 to 8 times too narrow in our tests on five oxides.", "r²SCAN can choose the wrong magnetic order, or give one to a crystal that really has none."], "caution": "The crystal's structure or ground state is in some doubt; see the notes after the results.", "structure": {"cell": {"a": 7.991, "c": 13.861}, "sites": [["Ra", "4a", 0, 0, 0.25], ["Ce", "8h", 0.1628, 0.6628, 0], ["Mn", "4b", 0, 0.5, 0.25], ["S", "4c", 0, 0, 0], ["S", "16l", 0.1495, 0.6495, 0.3671]], "relaxed_in": "r²SCAN", "starting_structure": "a guess, made by putting other elements into another crystal's structure, with its cell estimated from like compounds, by learned potentials and a fit to DFT's volumes"}, "values": {"mean_charges_e": {"Ra": 1.55, "Ce": 1.87, "Mn": 1.17, "S": -1.29}, "mean_basin_volumes_Å3": {"Ra": 29.5, "Ce": 19.8, "Mn": 13.1, "S": 27.8}}, "ground_state": {"method": "r²SCAN", "program": "our DFT code", "energy_above_hull_meV_per_atom": 0, "magnetic_order": "ferrimagnetic", "kind_of_order_is_decided_in_this_method": false}, "notes_on_the_results": {"notes": ["The remaining notes are on the crystal's structure and ground state.", "The magnetic order is undecided, since the lowest states are too close to rank with confidence.", "A distortion to a lower symmetry strains the crystal by up to 0.2% and shifts atoms by up to 0.06 Å, which is averaged out in the structure that is given."]}, "run_times": {"this_property": ["Our DFT code, r²SCAN single point with Bader charges, with its SCF unconverged (36 atoms, 64 k-points, spin-polarised): 25 min on 16 vCPUs (Intel Xeon).", "Our DFT code, r²SCAN single point with Bader charges (36 atoms, 64 k-points, spin-polarised): 28 min on 32 vCPUs (Intel Xeon).", "Together these used 22 vCPU-hours."]}}